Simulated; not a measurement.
{"material": "amorphous Hf₇₉Ti₂₁ oxide", "nominal_atomic_percent": {"Hf": 26.33, "O": 66.67, "Ti": 7.0}, "how_its_cells_were_made": "The learned potential PET-MAD-S 1.6 cooled 6 melts of about 100 atoms (starting temperature 4100 to 4400 K) at 91 to 97 K/ps, with its pressure corrected to DFT's, to 45% of their starting temperature, and then to 300 K in a few ps. VASP, in r²SCAN+rVV10 without spin, then relaxed each glass's atoms and volume at 0 K. Springs kept the hot anions from pairing. So fast a quench leaves more disorder than a real glass has, and the composition may really crystallise or unmix.", "cell": "Number 6 of 6. One cell's values scatter about the glass's.", "atoms_in_the_cell": {"Hf": 26, "O": 66, "Ti": 7}, "structure": {"method": "A learned potential's quench, last relaxed in r²SCAN+rVV10 by our DFT code.", "cubic_cell_side_angstrom": 10.656, "positions_angstrom": {"Hf": [[2.62, 2.14, 5.85], [9.01, 1.68, 5.47], [0.02, 2.68, 8.26], [2.1, 9.81, 4.72], [5.21, 8.71, 6.82], [9.99, 1.8, 1.69], [0.77, 5.01, 0.9], [6.71, 0.98, 0.97], [2.98, 4.74, 8.44], [4.25, 9.58, 10.54], [0.03, 7.23, 3.74], [0.95, 7.76, 9.3], [2.05, 2.09, 0.16], [4.19, 1.21, 3.2], [3.76, 5.13, 4.48], [4.75, 4.02, 0.93], [7.25, 6.48, 5.09], [8.1, 6.43, 1.88], [0.25, 4.03, 4.32], [6.27, 6.41, 9.59], [8.21, 3.79, 10.3], [4.83, 2.0, 8.87], [5.01, 8.38, 3.02], [2.41, 10.48, 8.25], [9.57, 5.91, 7.32], [9.73, 9.13, 6.76]], "O": [[6.05, 7.21, 7.72], [2.25, 1.06, 4.0], [2.18, 3.79, 4.57], [10.46, 9.14, 10.48], [6.0, 2.65, 10.62], [3.52, 0.78, 9.99], [7.0, 4.66, 8.79], [5.68, 4.83, 5.33], [1.96, 6.46, 4.48], [6.48, 10.31, 6.83], [7.85, 5.12, 6.48], [4.05, 9.95, 4.04], [10.59, 2.79, 6.03], [9.49, 4.3, 8.52], [0.17, 5.41, 2.83], [5.95, 8.04, 4.99], [9.28, 10.41, 5.37], [3.36, 5.73, 6.5], [4.73, 3.82, 7.68], [5.02, 7.79, 10.26], [3.6, 8.28, 1.48], [9.59, 10.64, 2.46], [7.48, 4.91, 3.44], [9.65, 7.35, 8.77], [1.18, 8.96, 3.1], [7.27, 2.74, 5.46], [9.78, 2.38, 10.2], [9.07, 1.43, 7.54], [8.52, 9.66, 8.41], [1.26, 1.3, 9.04], [8.11, 2.43, 1.29], [0.98, 0.57, 1.08], [0.91, 3.11, 1.68], [7.79, 7.33, 10.58], [2.96, 5.18, 1.27], [10.3, 5.56, 5.4], [6.74, 5.07, 0.76], [0.8, 9.22, 7.89], [7.99, 10.2, 0.41], [3.6, 2.26, 1.58], [9.82, 7.84, 1.92], [9.67, 2.53, 3.65], [4.27, 6.68, 3.5], [2.35, 9.16, 9.96], [1.32, 6.9, 0.5], [3.72, 1.27, 7.36], [5.16, 10.44, 1.64], [8.68, 7.02, 3.85], [6.19, 1.85, 2.91], [3.16, 8.56, 6.12], [6.11, 0.34, 9.58], [4.56, 5.41, 10.07], [2.75, 6.68, 9.14], [1.27, 4.03, 9.81], [9.38, 5.09, 0.62], [0.95, 6.33, 7.57], [8.6, 7.54, 6.35], [4.88, 4.17, 2.96], [0.55, 8.33, 5.48], [6.64, 7.67, 2.27], [1.65, 0.34, 6.31], [6.69, 2.24, 7.94], [3.56, 3.24, 9.86], [1.91, 3.39, 7.38], [4.25, 9.51, 8.37], [4.39, 2.36, 4.86]], "Ti": [[6.4, 3.52, 3.92], [6.5, 3.91, 7.04], [0.1, 9.56, 1.69], [2.05, 7.0, 6.19], [7.36, 0.46, 8.12], [8.72, 8.85, 10.09], [3.31, 6.79, 0.32]]}}, "density": {"method": "The volume that VASP's r²SCAN+rVV10 gave after the learned potential's quench.", "known_error": "It was 4% from the measured density (root mean square) in 45 oxide glasses and dense films.", "g_per_cm3": 8.28}, "thermal_conductivity": {"method": "Calculated by the harmonic theory of Allen and Feldman, in r²SCAN+rVV10 without spin, by our plane-wave PAW DFT code. That relaxed the cell's atoms again at its volume, to 0.003 eV/Å, and found its force constants by perturbation theory, at 500 eV and Γ. They were interpolated to 4×4×4 wavevectors, with the long-ranged forces of the Born charges. A mode's diffusivity sums its couplings to the others by the heat flux, and we gave that sum's delta function a Gaussian's standard deviation of 1.2 meV, which is four spacings of the lower half of the modes. The modes have Bose–Einstein statistics, and the structure is frozen at every temperature. Anharmonicity, the long free paths of sound waves, any electrons' heat and a film's interfaces are left out.", "known_error": "It usually reads low, and it failed its check on films. For about 55 bulk oxide glasses at room temperature, it gave a median 0.8 of the measured value, and 0.65 to 1.1 for eight in ten. About a quarter of those were measured as diffusivities, which we multiplied by our own heat capacities. For 19 oxide and nitride films the median was 0.8 too, but that range was 0.5 to 1.6, and it predicted the changes between one laboratory's films no better than assuming none. In–Zn and In–Ga–Zn oxides read 0.45 to 0.75, and no oxide of Hf or Zr could be checked. Other temperatures are nearly unchecked, and the cold values can be much lower still, as Si₃N₄'s was at 100 K.", "at_300_k_w_per_m_k": 0.837, "along_x_y_and_z_at_300_k_w_per_m_k": [0.799, 0.86, 0.851], "by_temperature_w_per_m_k": {"100 K": 0.4, "150 K": 0.558, "200 K": 0.681, "250 K": 0.772, "300 K": 0.837, "400 K": 0.918, "500 K": 0.964, "600 K": 0.992}}, "dielectric_response": {"method": "Perturbation theory in r²SCAN+rVV10 by our DFT code, on a shifted 2×2×2 mesh, with the ions' part from the harmonic modes at Γ. One soft mode can dominate that part in a cell.", "known_error": "These weren't themselves checked against measurements. In 356 oxide cells both constants were a median 2% above those of a method in VASP, whose static constant erred by about 25% against measured oxides. That one was 1.6 to 1.8 times too high for five of nine films with much La or Zr, and only 0.4 to 0.6 of the four highest measured constants, those of Nb₂O₅, SrTa₂O₆, LaLuO₃ and a bismuth borate.", "electronic_dielectric_constant": 4.54, "static_dielectric_constant": 18.9, "mean_born_charges_e": {"Hf": 5.05, "O": -2.49, "Ti": 4.76}}, "run_times": ["r²SCAN+rVV10 relaxation, perturbation theory with a field and Allen–Feldman sums in our DFT code (99 atoms): 756 s on 16 vCPUs (AMD EPYC)."]}